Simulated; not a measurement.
{"formula": "HfZr2Co2", "space_group": "P4/mbm", "property": "relaxed structure and formation energy", "method": {"name": "r²SCAN", "program": "dft", "known_error": "On magnetic metals in our tests, it missed measured formation enthalpies by 0.08 eV per atom and volumes by 2% on average. Its competing phases and elements may have used any of our builds. Put on one zero, their energies agreed within 0.13 meV per atom in nine of ten, but about one magnetic run in fifty ended in another state."}, "notes": ["A learned potential took the relaxation's first steps, and DFT finished it. No distortion of lower symmetry was looked for, except any that an order of spins or orbitals brings, so the crystal may be unstable against one.", "The values with spin–orbit coupling rest on a further run, with no atom moved and the spins started along c. All the others leave it out.", "The hull is built from a list of measured and predicted phases of these elements, in the same method. Most of those were relaxed by a learned potential and then loosely by DFT, which in a few left the potential's cell as it was.", "In our tests the cohesive energies of 22 transition metals missed by 0.4 eV per atom on average, and a compound carries its elements' errors in proportion.", "The states at the Fermi level are averaged over about 0.1 eV.", "The formation energy is relative to hcp Hf, ω-Zr (lower in r²SCAN than its usual form) and ferromagnetic fcc Co (lower in r²SCAN than its usual form).", "Our list of phases has no other structure of this formula, so none was compared.", "r²SCAN puts the magnetic metals Cr, Fe and Co too low in energy beside many of their compounds, so one that has been made can seem unstable, most of all where that element is among its competing phases. In our tests, the formation energies of CoSb, Co₂P, Zr₂Co, HfCo₂, FeGe, FeSi and Cr₃Si lay about 0.1 to 0.2 eV per atom above measured ones, but those of Pt's alloys with Cr or Fe (CrPt₃, FePt, FePt₃ and Fe₃Pt) lay about as far below.", "r²SCAN can give a metal moments that are too large, or that the real one lacks, and can choose the wrong order."], "structure": {"cell": {"a": 7.295, "c": 3.291}, "sites": [["Hf", "2a", 0, 0, 0], ["Zr", "4h", 0.1635, 0.6635, 0.5], ["Co", "4g", 0.3686, 0.8686, 0]], "relaxed_in": "r²SCAN", "before_relaxation": {"source": "a calculated one from the Alexandria database", "space_group": "P4/mbm", "cell": {"a": 7.16, "c": 3.402}, "sites": [["Hf", "2a", 0, 0, 0], ["Zr", "4h", 0.1674, 0.6674, 0.5], ["Co", "4g", 0.3724, 0.8724, 0]]}}, "values": {"formation_energy_eV_per_atom": -0.131, "energy_above_hull_meV_per_atom": 161, "cohesive_energy_eV_per_atom": 5.57, "band_gap_eV": 0.0, "states_at_fermi_level_per_eV_per_atom": 1.11, "unenhanced_sommerfeld_coefficient_mJ_per_K2_per_mol_of_atoms": 2.6, "density_g_per_cm3": 9.08, "volume_Å3_per_atom": 17.51, "magnetic_order": "antiferromagnetic", "kind_of_order_is_decided_in_this_method": true, "net_moment_μB_per_formula_unit": 0.0, "formation_energy_with_spin_orbit_eV_per_atom": -0.136, "band_gap_with_spin_orbit_eV": 0.0, "states_at_fermi_level_with_spin_orbit_per_eV_per_atom": 1.09, "dimensions_of_bonding": 3, "is_polar": false, "nearest_neighbours_Å": {"Zr–Co": 2.68, "Hf–Co": 2.85}, "neighbours": {"Hf": "4 Co at 2.85 Å, 8 Zr at 3.19 Å and 2 Hf at 3.29 Å", "Zr": "6 Co (2 at 2.68 and 4 at 2.72 Å), 4 Hf at 3.19 Å and 3 Zr (2 at 3.29 and 1 at 3.37 Å)", "Co": "6 Zr (2 at 2.68 and 4 at 2.72 Å), 1 Co at 2.71 Å and 2 Hf at 2.85 Å"}, "lowest_mixture_of_other_formulas": [{"formula": "HfCo", "space_group": "Pm-3m", "share_of_atoms": 0.4, "formation_energy_eV_per_atom": -0.412, "structure_is_from": "the Materials Project"}, {"formula": "ZrCo", "space_group": "Pm-3m", "share_of_atoms": 0.4, "formation_energy_eV_per_atom": -0.318, "structure_is_from": "the Materials Project"}, {"formula": "Zr", "share_of_atoms": 0.2}], "energy_above_that_mixture_meV_per_atom": 161}, "run_times": {"relaxation_and_ground_state": ["The learned potential PET-OMat, first guess at the structure, which DFT may not use (10 atoms): 6 s on 4 vCPUs (AMD EPYC).", "r²SCAN single point, 9 runs (10 atoms): from 15 s (252 k-points, light settings) to 64 s (500 k-points, spin-polarised) on 4 vCPUs (Intel Xeon), summing to 5.6 min.", "r²SCAN single point, 8 runs (spin-polarised): from 18 s (20 atoms, 126 k-points, light settings) to 43 s (20 atoms, 128 k-points, light settings) on 16 vCPUs (Intel Xeon), summing to 3.9 min.", "r²SCAN relaxation, 5 runs: from 9 s (10 atoms, 275 k-points, 6 steps) to 79 s (20 atoms, 108 k-points, spin-polarised, 7 steps) on 16 vCPUs, summing to 3.4 min.", "r²SCAN single point with band energies (10 atoms, 500 k-points, bands at 230 k-points, spin-polarised): 31 s on 16 vCPUs (AMD EPYC).", "r²SCAN single point with density of states (10 atoms, 108 k-points, 864-point k-mesh for the density of states, spin-polarised): 19 s on 16 vCPUs (Intel Xeon).", "r²SCAN+SOC single point with density of states (10 atoms, 108 k-points, 864-point k-mesh for the density of states): 59 s on 16 vCPUs (Intel Xeon).", "Together these used 2.8 vCPU-hours."]}}